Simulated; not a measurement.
{"formula": "CaY3Ru", "space_group": "C2/m", "property": "plasma frequency and Fermi velocity", "method": {"name": "r²SCAN", "program": "The DFT code and BoltzTraP2 26.3.1", "known_error": "In our tests on 28 metals, its plasma frequencies missed the measured ones by 13% in the median and were mostly too high, most of all in the magnets Fe and FeSn, at 1.7 and 2.6 times the measured."}, "notes": ["BoltzTraP2 interpolated the bands from 1453 irreducible k-points. The sums over the Fermi surface are at 300 K, without spin–orbit coupling. The plasma frequency is Drude's, unscreened. All electrons are taken to have one mean free path λ, which isn't calculated. Correlations that make electrons heavier are left out.", "These are the figures of the magnetic order that is given, and can change much with that order."], "caution": "The crystal's structure or ground state is in some doubt; see the notes after the results.", "values": {"plasma_frequency_eV": 1.72, "rms_fermi_velocity_1e5_m_per_s": 2.24, "resistivity_times_mean_free_path_1e-16_ohm_m2": 40.3, "lowest_plasma_frequency_eV": 1.4, "highest_plasma_frequency_eV": 2.03, "resistivity_times_mean_free_path_along_best_axis_1e-16_ohm_m2": 29.5, "resistivity_times_mean_free_path_along_worst_axis_1e-16_ohm_m2": 59.9, "spin_polarisation_of_current_percent": -1}, "structure": {"cell": {"a": 18.846, "b": 3.895, "c": 8.359, "beta": 98.21}, "sites": [["Ca", "4i", 0.0118, 0, 0.2087], ["Y", "4i", 0.2108, 0, 0.3361], ["Y", "4i", 0.3322, 0, 0.0308], ["Y", "4i", 0.4005, 0, 0.4348], ["Ru", "4i", 0.1932, 0, 0.7263]], "relaxed_in": "r²SCAN", "starting_structure": "a calculated one from the Alexandria database"}, "ground_state": {"method": "r²SCAN", "program": "dft", "energy_above_hull_meV_per_atom": 78, "magnetic_order": "ferromagnetic", "kind_of_order_is_decided_in_this_method": false}, "notes_on_the_results": {"notes": ["The plasma frequency is 2.03 eV at 28° from [101], 1.66 along b and 1.40 at 15° from [10−1], with a root mean square of 1.72.", "The resistivity times λ is 29.5 × 10⁻¹⁶ Ω m² at 30° from [101], 41.9 along b and 59.9 at 12° from [10−1], with a harmonic mean of 40.3.", "The mean plasma frequency is 1.21 eV for the majority spin and 1.22 eV for the minority spin, which add in squares. In these sums the two spins have 0.40 and 0.28 states per eV and atom, with root-mean-square velocities of 2.06 and 2.47 × 10⁵ m/s. With one relaxation time, the current's spin polarisation is 1%, in favour of the minority spin.", "The remaining notes are on the crystal's structure and ground state.", "DFT often gives a metal weak moments that the real one lacks, so this one's may not be real."]}, "run_times": {"this_property": ["r²SCAN single point with band energies, 8 runs (10 atoms, 360 k-points, spin-polarised): from 79 s (bands at 69 k-points) to 3.0 min (bands at 514 k-points) on 16 vCPUs (Intel Xeon), summing to 17 min.", "BoltzTraP2, band interpolation and Boltzmann transport, 4 runs (10 atoms): from 4 s (17 bands, 69 irreducible k-points) to 13 s (19 bands, 1,453 irreducible k-points) on 4 vCPUs (AMD EPYC), summing to 28 s.", "Together these used 4.5 vCPU-hours."]}}